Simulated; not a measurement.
{"formula": "Ti3Mn2Ru", "space_group": "P4/mmm", "property": "Mössbauer parameters", "of": {"nucleus": "99Ru"}, "method": {"name": "r²SCAN", "program": "dft", "known_error": "In our tests its isomer shifts missed 11 measured ones by 0.06 mm/s on average, of a range of 1.9."}, "notes": ["The parameters are for atoms at rest. Velocities are for the γ ray of 89.4 keV. The coupling is eQVzz, for the excited level's tabulated quadrupole moment Q of +231 mb (Stone, IAEA, INDC(NDS)-0833, 2021).", "The hyperfine field rests on the calculated magnetic order, leaves out its orbital and dipolar parts, which can be as large, and isn't given as a value. In our tests on two oxides, with parallel spins, it was 0.9 and 2.9 times the measured one.", "The isomer shift is against Ru metal, from the density at the nucleus by a straight line that is fitted to the measured shifts of 11 sites. Four of those are complex ions, which we calculated in salts of our own choice. We haven't compared this nucleus's calculated couplings with measured ones.", "The gradients are those of the magnetic state, whose order, uneven filling of the orbitals or slight distortion can give a site a gradient or an asymmetry that the structure's symmetry forbids.", "The remaining notes are on the crystal's structure and ground state.", "r²SCAN can give a metal moments that are too large, or that the real one lacks, and can choose the wrong order."], "caution": "The crystal's structure or ground state is in some doubt; see the notes after the results.", "values": {"sites": {"Ru": {"isomer_shift_mm_per_s": 0.07, "quadrupole_coupling_mm_per_s": 0.04, "Vzz_1e21_V_per_m2": 0.49, "asymmetry": 0, "Vzz_axis": "along c", "contact_hyperfine_field_T": null}}}, "structure": {"cell": {"a": 3.038, "c": 9.117}, "sites": [["Ti", "1a", 0, 0, 0], ["Ti", "2g", 0, 0, 0.3316], ["Mn", "2h", 0.5, 0.5, 0.1636], ["Ru", "1d", 0.5, 0.5, 0.5]], "relaxed_in": "r²SCAN", "starting_structure": "a calculated one from the Alexandria database"}, "ground_state": {"method": "r²SCAN", "program": "dft", "energy_above_hull_meV_per_atom": 0, "magnetic_order": "ferrimagnetic", "kind_of_order_is_decided_in_this_method": false}, "notes_on_the_results": {"notes": ["At Ru the calculation gives a contact hyperfine field of −3.0 T, counted as positive along the crystal's net spin moment.", "By Löwdin's projections, Ru's d orbitals hold 7.46 electrons, and dxy + dx²−y² − (dxz + dyz)/2 − dz² is +0.01, with z along the axis of Vzz. These counts move charge from anions to cations, so they compare only between sites with like neighbours, and to about 0.03 electron. A positive imbalance makes Vzz more positive, but uneven p orbitals, which aren't counted, often outweigh it.", "The remaining notes are on the crystal's structure and ground state.", "The magnetic order is undecided, since the lowest states are too close to rank with confidence."]}, "run_times": {"this_property": ["r²SCAN single point with electric field gradients, 2 runs (6 atoms, spin-polarised): 54 s (2,250 k-points) and 71 s (4,704 k-points) on 16 vCPUs.", "r²SCAN single point (6 atoms, 1,024 k-points, spin-polarised): 63 s on 4 vCPUs (AMD EPYC).", "Together these used 38 vCPU-minutes."]}}